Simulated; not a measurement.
{"material": "amorphous SiO₂/largely crystalline HfO₂ with an oxide layer of Zr, at 3.6×10¹⁴ cations/cm²", "family": "thinner and thicker dipole layers between amorphous silica and largely crystalline hafnia", "design": {"dopant": "Zr", "codopant": null, "share": 50, "cations": 4}, "added_cations_1e14_per_cm2": {"Zr": 3.63}, "method": "Learned potentials made this structure. NEP89 quenched the two films, and PET-MAD relaxed them, and then, with every mass set to 25 u, melted the middle of the stack at 5000 K, held it at 3200 K for 4.5 ps, cooled it to 1400 K in 9 ps and then to 100 K, and relaxed it. r²SCAN at 500 eV (PAW, Γ point, dipole correction) then relaxed it for up to 12 steps, towards 0.12 eV/Å. Atoms tagged 0 stayed where the potentials put them, and those tagged 2 moved as one body. The undoped stacks' and crystalline oxides' values were calculated beforehand in the DFT code, with the same PAW files. A threshold shift is the vacuum step of a blank, which is the same stack with a layer of HfO₂, less this stack's. The blank's layer has as many cations as this one. What HSE06 adds to the blank is taken from a blank with eight. No cell was tested for whether bonds still join the silica to the hafnia.", "check_against_measurements": "At this dose the method failed its check. With La, Al and Y, mean shifts from the blank were 0.165 V off, where predicting no shift gives 0.166, though the three came out in the measured order. From the stack with no layer, which wasn't the check's zero, they were 0.05 V off. The measured values were interpolated or scaled from other doses, and the other elements and quantities are unchecked at this one. No measured shift was compared for Zr.", "limits": "There is no silicon channel, gate metal or fixed charge, and the layer was put at the interface by hand. The potentials have no explicit long-range electrostatics. PET-MAD's energies favour large dipoles more than r²SCAN's do, so it probably exaggerates differences between layers. The slab's free faces can set its gap. The melt's height is fixed by an assumed volume for each oxide, which the added thickness mostly repeats.", "note": "This is one small glass. Its step scatters from glass to glass by 0.6 to 1.2 V, depending on the layer, so only the mean of many is a prediction. A state's shares are as the DFT code divides it among the atoms, and another division would give other shares.", "zero_of_the_shifts": "The blank only adds HfO₂ to HfO₂, which should shift nothing, yet its vacuum step lies 0.21 ± 0.05 V from that of the stack with no layer, for an unknown cause. So the zero of these shifts is unsure by about that much, and those from the blank were mostly more negative than the measured ones. This layer's mean shift is negative from the blank and positive from the stack with no layer, so the calculation doesn't show which way it moves a threshold.", "threshold_shift_of_all_cells_V": {"mean": -0.005, "standard_error": 0.066, "cells": 126, "mean_from_the_stack_with_no_layer": 0.207}, "r2SCAN": {"vacuum_step_hafnia_less_silica_eV": -2.395, "slab_gap_eV": 3.8, "highest_filled_state_shares": {"Si": 0.03, "O": 0.95, "Hf": 0.01, "Zr": 0.01}, "lowest_empty_state_shares": {"Si": 0.0, "O": 0.39, "Hf": 0.61, "Zr": 0.0}, "threshold_shift_V": 0.994, "largest_force_left_eV_per_angstrom": 1.12, "dopants": {"Zr": {"effective_coordination_number": 4.87, "oxygen_bond_angstrom": 2.057, "share_of_its_oxygens_on_Si": 0.61, "share_of_its_oxygens_on_Hf": 0.44}}, "Si_O_Si_bridges": 38, "oxygens_on_one_Si": 20, "O_O_bonds": 0}, "structure_from_the_learned_potentials": {"cell_angstrom": [10.5, 10.5, 28.0], "elements": "Si O O Si Si Si Si O O Si Si O Si O O O O O O Si O O Si O O O O Si O Si O Si O O O O O O Si O O O Si O Si O Si Si O Si O Si Si O O Si O O O O O O O Si O Si O O O O O O O O O Hf Hf Hf O O O Hf O Hf O Hf O Hf Hf Hf O O O Hf O O Hf Hf O O Hf Hf O O O Hf O O Hf O O Hf O O O O O Hf Hf O O Hf O O Hf O O Hf Hf O O O O O O O O O O O Hf O O O O O O Zr O Zr Zr O O O O Zr", "tags": "000110000011010101110110011001011111011101001111100011011110010010101010121212222212222122112112112121211122111211212122112212222111211211211122111111111111", "positions_angstrom": [[0.76, 0.581, 5.954], [4.452, 4.374, 8.12], [8.65, 3.185, 6.843], [1.249, 4.373, 14.549], [10.024, 4.583, 10.574], [4.683, 7.5, 6.654], [5.706, 1.906, 6.047], [0.191, 9.733, 6.661], [2.17, 0.05, 5.302], [8.631, 1.666, 6.254], [6.152, 6.975, 10.656], [4.573, 6.969, 10.352], [9.533, 9.768, 7.804], [5.238, 8.93, 14.84], [4.379, 6.017, 6.041], [2.294, 8.525, 15.054], [1.183, 1.844, 6.88], [10.259, 0.474, 11.71], [8.6, 4.722, 11.306], [9.414, 0.223, 15.092], [5.341, 3.475, 5.782], [5.722, 10.105, 9.38], [7.627, 5.082, 12.499], [3.704, 10.429, 7.557], [3.813, 7.754, 8.01], [2.552, 1.431, 11.819], [0.407, 5.931, 10.836], [9.352, 4.511, 7.447], [2.787, 3.875, 6.144], [2.219, 7.213, 14.036], [4.206, 8.718, 5.663], [6.449, 8.621, 18.248], [10.418, 9.998, 9.143], [8.291, 6.016, 13.64], [0.126, 1.231, 14.57], [6.541, 0.435, 11.92], [7.197, 1.58, 5.504], [6.462, 8.417, 11.305], [3.243, 4.285, 9.228], [6.366, 5.828, 11.798], [8.646, 0.603, 7.497], [3.628, 3.783, 10.7], [1.56, 3.396, 7.091], [2.054, 3.38, 8.636], [3.28, 7.186, 9.423], [0.223, 3.28, 11.181], [0.908, 7.437, 11.158], [3.829, 2.245, 11.239], [2.07, 7.999, 10.134], [7.62, 7.162, 7.802], [9.89, 1.242, 5.261], [4.726, 0.668, 8.587], [6.686, 9.906, 10.701], [4.911, 2.321, 12.426], [8.622, 8.436, 7.799], [9.778, 9.898, 10.636], [7.074, 6.793, 9.311], [4.114, 1.483, 9.818], [7.36, 3.685, 13.4], [9.582, 4.357, 9.043], [0.354, 4.46, 6.812], [10.114, 8.387, 11.138], [4.675, 0.869, 5.327], [4.265, 4.461, 6.496], [8.214, 10.011, 10.234], [3.661, 10.243, 5.932], [2.601, 5.752, 9.216], [8.454, 5.859, 7.218], [1.577, 7.568, 12.626], [5.608, 1.663, 7.664], [9.488, 0.637, 16.724], [6.298, 7.531, 6.915], [4.813, 5.178, 19.099], [6.566, 1.606, 22.737], [5.006, 8.514, 18.98], [5.128, 1.605, 21.211], [5.911, 1.497, 17.257], [10.384, 5.1, 21.207], [6.24, 10.354, 20.924], [9.011, 5.099, 22.675], [3.714, 6.86, 20.731], [10.378, 1.604, 21.208], [8.074, 0.661, 14.36], [5.126, 8.606, 21.216], [3.712, 10.358, 20.728], [7.714, 10.353, 22.309], [8.973, 3.345, 20.723], [3.276, 6.889, 18.579], [7.716, 6.853, 22.309], [7.717, 3.35, 22.307], [9.954, 1.525, 19.161], [10.105, 5.213, 19.09], [3.755, 8.61, 22.689], [0.712, 5.107, 17.351], [1.901, 3.589, 13.369], [8.966, 6.855, 20.724], [3.072, 0.042, 18.655], [8.741, 10.467, 18.564], [1.314, 8.605, 22.736], [2.298, 4.989, 18.663], [2.464, 6.855, 22.313], [8.741, 3.264, 18.574], [6.249, 3.353, 20.915], [7.464, 1.662, 18.582], [7.68, 8.626, 19.314], [3.555, 3.4, 18.687], [1.0, 3.352, 20.916], [6.572, 5.101, 22.736], [1.022, 1.776, 16.446], [4.372, 6.545, 16.898], [6.421, 5.565, 15.47], [2.465, 3.352, 22.31], [1.795, 3.864, 16.048], [2.441, 8.679, 18.866], [0.993, 6.854, 20.923], [1.573, 6.933, 17.263], [0.991, 10.356, 20.922], [8.666, 6.803, 18.599], [2.461, 10.356, 22.313], [9.007, 8.605, 22.679], [9.374, 6.02, 16.729], [5.102, 7.037, 15.107], [3.756, 1.605, 22.685], [3.722, 3.351, 20.727], [6.07, 5.071, 17.427], [6.241, 6.856, 20.925], [1.32, 5.102, 22.736], [10.378, 8.605, 21.209], [5.132, 5.102, 21.212], [6.859, 7.226, 17.483], [7.489, 3.551, 16.769], [9.934, 8.608, 18.296], [8.963, 10.355, 20.722], [10.149, 4.043, 14.607], [4.74, 1.553, 19.063], [6.567, 8.604, 22.739], [2.232, 1.959, 18.264], [4.906, 3.35, 17.203], [1.314, 1.608, 22.737], [5.542, 1.312, 15.183], [0.744, 8.67, 16.639], [7.567, 5.062, 18.816], [3.76, 5.104, 22.681], [9.006, 1.6, 22.682], [9.924, 9.17, 15.215], [2.582, 1.361, 15.247], [1.315, 6.007, 14.701], [3.929, 10.475, 15.139], [1.54, 10.378, 17.166], [6.572, 1.732, 13.395], [0.834, 1.992, 12.519], [6.841, 10.01, 17.466], [4.312, 0.05, 17.088], [3.7, 6.586, 13.866], [10.214, 3.283, 17.254], [8.431, 4.816, 15.216]]}, "structure_after_r2SCAN": {"cell_angstrom": [10.5, 10.5, 28.0], "elements": "Si O O Si Si Si Si O O Si Si O Si O O O O O O Si O O Si O O O O Si O Si O Si O O O O O O Si O O O Si O Si O Si Si O Si O Si Si O O Si O O O O O O O Si O Si O O O O O O O O O Hf Hf Hf O O O Hf O Hf O Hf O Hf Hf Hf O O O Hf O O Hf Hf O O Hf Hf O O O Hf O O Hf O O Hf O O O O O Hf Hf O O Hf O O Hf O O Hf Hf O O O O O O O O O O O Hf O O O O O O Zr O Zr Zr O O O O Zr", "tags": "000110000011010101110110011001011111011101001111100011011110010010101010121212222212222122112112112121211122111211212122112212222111211211211122111111111111", "positions_angstrom": [[0.76, 0.581, 5.954], [4.452, 4.374, 8.12], [8.65, 3.185, 6.843], [1.139, 4.71, 14.419], [9.992, 4.556, 10.574], [4.683, 7.5, 6.654], [5.706, 1.906, 6.047], [0.191, 9.733, 6.661], [2.17, 0.05, 5.302], [8.631, 1.666, 6.254], [6.066, 7.142, 10.601], [4.475, 7.236, 10.393], [9.533, 9.768, 7.804], [4.712, 9.778, 14.489], [4.379, 6.017, 6.041], [1.888, 8.864, 14.926], [1.183, 1.844, 6.88], [10.371, 0.39, 11.78], [8.539, 4.762, 11.243], [9.024, 0.561, 14.918], [5.341, 3.475, 5.782], [5.743, 10.1, 9.32], [7.532, 5.285, 12.326], [3.704, 10.429, 7.557], [3.813, 7.754, 8.01], [2.619, 1.354, 12.0], [0.365, 5.908, 10.833], [9.352, 4.511, 7.447], [2.787, 3.875, 6.144], [2.095, 7.602, 13.937], [4.206, 8.718, 5.663], [6.018, 9.302, 17.936], [10.373, 10.064, 9.154], [8.127, 6.365, 13.356], [-0.476, 1.754, 14.342], [6.276, 0.676, 11.748], [7.197, 1.58, 5.504], [6.48, 8.533, 11.325], [3.239, 4.286, 9.221], [6.226, 5.875, 11.604], [8.646, 0.603, 7.497], [3.552, 3.743, 10.701], [1.56, 3.396, 7.091], [2.054, 3.38, 8.636], [3.202, 7.25, 9.408], [0.111, 3.212, 11.193], [0.761, 7.458, 11.06], [3.76, 2.225, 11.249], [1.916, 8.016, 10.028], [7.62, 7.162, 7.802], [9.89, 1.242, 5.261], [4.726, 0.668, 8.587], [6.643, 10.027, 10.691], [4.701, 2.448, 12.542], [8.622, 8.436, 7.799], [9.753, 9.933, 10.648], [7.015, 6.888, 9.297], [4.105, 1.436, 9.871], [7.255, 3.994, 13.338], [9.582, 4.357, 9.043], [0.354, 4.46, 6.812], [9.924, 8.353, 10.995], [4.675, 0.869, 5.327], [4.265, 4.461, 6.496], [8.194, 10.24, 10.378], [3.661, 10.243, 5.932], [2.633, 5.758, 9.269], [8.454, 5.859, 7.218], [1.354, 7.695, 12.525], [5.608, 1.663, 7.664], [9.03, 1.154, 16.472], [6.298, 7.531, 6.915], [4.36, 5.785, 18.779], [6.102, 2.218, 22.418], [4.567, 9.262, 18.644], [4.664, 2.216, 20.892], [5.551, 2.185, 16.957], [9.919, 5.712, 20.888], [5.776, 10.965, 20.605], [8.546, 5.71, 22.356], [3.25, 7.472, 20.412], [9.914, 2.216, 20.889], [7.65, 0.642, 14.14], [4.661, 9.218, 20.898], [3.248, 10.97, 20.409], [7.249, 10.965, 21.99], [8.508, 3.956, 20.404], [2.829, 7.384, 18.268], [7.252, 7.464, 21.99], [7.252, 3.961, 21.988], [9.52, 2.129, 18.85], [9.648, 5.784, 18.773], [3.29, 9.222, 22.37], [0.275, 5.579, 17.039], [1.651, 3.818, 13.248], [8.502, 7.466, 20.405], [2.795, 0.612, 18.222], [8.304, 11.056, 18.308], [0.85, 9.217, 22.417], [1.828, 5.496, 18.407], [1.999, 7.466, 21.994], [8.261, 3.868, 18.306], [5.785, 3.964, 20.596], [7.036, 2.261, 18.378], [7.213, 9.235, 19.027], [3.088, 3.94, 18.344], [0.535, 3.964, 20.597], [6.107, 5.712, 22.418], [0.537, 2.254, 16.248], [3.983, 7.173, 16.597], [6.168, 6.27, 15.206], [2.001, 3.964, 21.991], [1.53, 4.138, 15.971], [2.074, 9.231, 18.368], [0.528, 7.466, 20.604], [1.112, 7.374, 17.09], [0.526, 10.967, 20.603], [8.252, 7.442, 18.274], [1.997, 10.967, 21.994], [8.542, 9.216, 22.36], [8.98, 6.627, 16.463], [4.933, 7.878, 14.98], [3.292, 2.217, 22.366], [3.257, 3.963, 20.408], [5.615, 5.665, 17.099], [5.777, 7.467, 20.606], [0.855, 5.714, 22.417], [9.913, 9.217, 20.89], [4.668, 5.714, 20.893], [6.419, 7.961, 17.088], [7.014, 4.096, 16.523], [9.543, 9.184, 18.158], [8.498, 10.967, 20.403], [10.007, 4.76, 14.605], [4.336, 2.169, 18.755], [6.102, 9.215, 22.42], [1.791, 2.475, 18.076], [4.446, 3.984, 16.865], [0.85, 2.22, 22.418], [5.494, 2.063, 14.919], [0.54, 9.178, 16.488], [7.095, 5.724, 18.48], [3.296, 5.715, 22.362], [8.542, 2.211, 22.363], [9.671, 9.593, 15.108], [1.938, 1.689, 14.816], [1.509, 6.266, 14.692], [3.799, 11.529, 14.409], [1.114, 10.992, 16.957], [6.601, 2.033, 13.162], [0.794, 1.998, 12.601], [6.417, 10.677, 17.162], [3.858, 0.955, 16.549], [3.674, 7.271, 13.69], [9.698, 3.81, 16.954], [8.121, 5.337, 15.03]]}, "run_times": ["melt and quench of 2 cells with the learned potential PET-MAD, 64 runs (156 atoms): 1,876 to 5,556 s each on 4 vCPUs (AMD EPYC, Intel Xeon).", "r²SCAN relaxation, 128 runs (156 atoms): 100 to 693 s each on 16 vCPUs (AMD EPYC, Intel Xeon).", "HSE06 single point, 4 runs (156 atoms): 367 to 879 s each on 16 vCPUs (AMD EPYC, Intel Xeon)."]}